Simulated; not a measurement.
{"formula": "KCrF6", "space_group": "R-3", "property": "lattice thermal conductivity", "of": {"temperature_K": 300}, "method": {"name": "harmonic phonons by finite displacements in r²SCAN+U", "program": "Our DFT code for the forces and phonopy 4.13 for the interpolation, with our own scripts for the force constants and sums", "known_error": "In our tests of r²SCAN, 11 of 136 crystals with a measured structure had an imaginary mode, and in 7 crystals whose lowest mode was at 20i to 73i cm⁻¹, VASP's lay within 9 cm⁻¹ of it."}, "notes": ["Wavevectors q are in the reciprocal axes of the conventional cell.", "The remaining notes are on the crystal's structure and ground state.", "In our tests on five chlorides and bromides, the gap in r²SCAN with a U was up to 1.5 eV too narrow. We have tested no fluoride, whose gap may be several eV too narrow.", "r²SCAN+U can choose the wrong magnetic order, or give one to a crystal that really has none."], "caution": "The crystal's structure or ground state is in some doubt; see the notes after the results.", "values": {"conductivity_W_per_m_K": null}, "structure": {"cell": {"a": 7.3, "c": 7.15}, "sites": [["K", "3a", 0, 0, 0], ["Cr", "3b", 0, 0, 0.5], ["F", "18f", 0.0704, 0.2232, 0.6431]], "relaxed_in": "r²SCAN+U (U = 1 eV on Cr)", "starting_structure": "a calculated one from the Materials Project"}, "ground_state": {"method": "r²SCAN+U", "program": "our DFT code", "energy_above_hull_meV_per_atom": 0, "magnetic_order": "ferromagnetic", "kind_of_order_is_decided_in_this_method": false}, "notes_on_the_results": {"notes": ["No conductivity was calculated, since the Boltzmann equation needs every phonon to be real.", "There are imaginary modes at 4 of the 4 wavevectors that were calculated. The lowest calculated mode is 161i cm⁻¹ at q = (1/2, 0, 1/2). It has 87% of its kinetic energy on F and 13% on K, and moves the atoms mostly along c. F moves furthest. So the crystal would distort at 0 K, unless zero-point motion prevents it. Heat can make such a structure stable, which harmonic phonons can't show.", "The remaining notes are on the crystal's structure and ground state.", "The magnetic order is undecided, since the lowest states are too close to rank with confidence."]}, "run_times": {"this_property": ["Our DFT code, r²SCAN+U single point, 43 runs (spin-polarised): from 27 s (8 atoms, 576 k-points) to 2.1 min (16 atoms, 288 k-points) on 16 vCPUs (AMD EPYC), summing to 52 min.", "Our DFT code, PBEsol+U single point, 5 runs (8 atoms, spin-polarised): from 5 s (100 k-points) to 13 s (432 k-points) on 4 vCPUs (AMD EPYC), summing to 39 s.", "Our DFT code, PBEsol+U search for the lowest filling of the orbitals, 2 runs (8 atoms, 3×3×3 k-mesh, spin-polarised, light settings): 3 to 23 s each on 4 vCPUs (AMD EPYC).", "Our DFT code, PBEsol+U relaxation, 2 runs (8 atoms, 160 k-points, spin-polarised): 8 s (2 steps) and 18 s (8 steps) on 4 vCPUs (AMD EPYC).", "Our DFT code, PBEsol+U relaxation (8 atoms, 320 k-points, spin-polarised, 2 steps): 7 s on 16 vCPUs (AMD EPYC).", "Our DFT code, PBEsol+U single point with band energies (8 atoms, 320 k-points, bands at 201 k-points, spin-polarised): 11 s on 16 vCPUs (AMD EPYC).", "Our DFT code, PBEsol+U single point with band energies (8 atoms, 320 k-points, bands at 47 k-points, spin-polarised): 18 s on 4 vCPUs (AMD EPYC).", "Our DFT code, PBEsol+U DFPT permittivity and Born charges with their ground state (8 atoms, 250 k-points, further k-points of its own for the field's response, spin-polarised): 21 s on 16 vCPUs (AMD EPYC).", "phonopy, phonon spectrum and thermal properties from given force constants (8 atoms): 3 s on 4 vCPUs (AMD EPYC).", "phonopy, phonon density of states from given force constants (8 atoms): 2 s on 4 vCPUs (AMD EPYC).", "Together these used 14 vCPU-hours."]}}